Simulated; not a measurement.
{"formula": "Cs2AgF3", "space_group": "C2/c", "property": "Bader charges", "method": {"name": "r²SCAN, with Bader's analysis of the density", "program": "our DFT code", "known_error": "In our tests on over 100 crystals, our DFT code's and VASP's mean charges of an element differed by 0.01 e in the median, and by about 0.3 e at most, in perchlorates, where our DFT code's match a calculation with all the electrons."}, "notes": ["A Bader charge is not an oxidation state: in a salt it's usually smaller, and in an alloy it also counts how the atoms share the space.", "Our own script averages the atoms' charges, and gives any maximum of the density on a bond between two like atoms of a non-metal or metalloid to those atoms.", "The remaining notes are on the crystal's structure and ground state.", "r²SCAN puts Cu's and Ag's filled d levels too high, so such a compound's gap is typically 1 to 2 eV too narrow, and can close."], "caution": "The crystal's structure or ground state is in some doubt; see the notes after the results.", "values": {"mean_charges_e": {"Cs": 0.9, "Ag": 0.67, "F": -0.82}, "mean_basin_volumes_Å3": {"Cs": 35.4, "Ag": 23.2, "F": 17.1}}, "structure": {"cell": {"a": 12.122, "b": 7.333, "c": 7.01, "beta": 108.95}, "sites": [["Cs", "8f", 0.1562, 0.161, 0.1828], ["Ag", "4e", 0, 0.5597, 0.25], ["F", "4e", 0, 0.881, 0.25], ["F", "8f", 0.1668, 0.4875, 0.4631]], "relaxed_in": "r²SCAN", "starting_structure": "a calculated one from the Alexandria database"}, "ground_state": {"method": "r²SCAN", "program": "our DFT code", "energy_above_hull_meV_per_atom": 50, "magnetic_order": "none"}, "notes_on_the_results": {"notes": ["The remaining notes are on the crystal's structure and ground state.", "Learned potentials relaxed some other structures of this formula and put them higher, and DFT didn't calculate them, so one may still be lower."]}, "run_times": {"this_property": ["Our DFT code, r²SCAN single point with Bader charges (12 atoms, 144 k-points): 38 s on 4 vCPUs (Intel Xeon)."]}}